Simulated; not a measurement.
{"formula": "NiPtBi4", "space_group": "P2/m", "property": "orbital make-up of the electronic states", "method": {"name": "r²SCAN+rVV10, with Löwdin's projections of the states", "program": "our DFT code", "known_error": "In our tests on 61 crystals, our DFT code and VASP agreed within 0.05 eV on a centre and 1 point on a share nine times in ten, but another choice of orbitals often changes a share by 10 to 60% of itself, and typically moves a centre by 0.1 eV, or by 0.3 for an early metal's d and 0.7 for a metal's p."}, "notes": ["Our DFT code projects the states on free atoms' orbitals, made orthogonal by Löwdin's method, and our own script averages over energy, so counts and shares are approximate.", "A shell's centre is the mean energy of the middle 80% of its filled states, over all its element's atoms, and its marks are the means around their 10% and 90% points. Its count includes its share of the bonds, so a formally empty shell has one too.", "Energies are from the Fermi level, and states are counted down to −12 eV, or −17 for Bi 6s and Bi 6p. A shell may have gaps between its marks, so its centre is a mean and needn't be a level. Weight in a distant band can pull a mark far out, and the centre too.", "Densities of states are of both spins, and are converged to about 5%, except beside narrow peaks and in dips. Those at the Fermi level are averaged over about 0.1 eV, so beside a steep edge they take in its tail.", "The rest of the states lies in shells that aren't named, such as most elements' outer s, or in no orbital, as between the atoms. Most metals' empty p shells aren't projected on, so their neighbours' counts and shares take in part of that weight.", "These states are calculated without spin–orbit coupling, which would split Bi 6p and Pt 5d."], "values": {"filled_shells": {"Ni 3d": {"electrons_per_atom": 8.9, "centre_eV": -1.94, "lower_mark_eV": -3.0, "upper_mark_eV": -1.1}, "Pt 5d": {"electrons_per_atom": 9.0, "centre_eV": -3.4, "lower_mark_eV": -4.7, "upper_mark_eV": -1.9}, "Bi 6s": {"electrons_per_atom": 1.9, "centre_eV": -10.9, "lower_mark_eV": -12.4, "upper_mark_eV": -6.1}, "Bi 6p": {"electrons_per_atom": 3.1, "centre_eV": -2.91, "lower_mark_eV": -6.0, "upper_mark_eV": -0.6}}, "states_at_the_fermi_level_per_eV_per_atom": 0.48, "mean_states_per_eV_per_atom_in_ranges_from_the_fermi_level": {"−1.5 to 0 eV": 0.72, "−0.3 to 0 eV": 0.52, "0 to 0.3 eV": 0.49, "0 to 1.5 eV": 0.42}, "shares_at_the_fermi_level_percent": {"Bi 6p": 72, "Ni 3d": 12, "Pt 5d": 7, "Bi 6s": 5, "the rest": 5}, "states_at_the_fermi_level_per_eV_per_atom_of_its_element": {"Ni 3d": 0.34, "Pt 5d": 0.2, "Bi 6s": 0.033, "Bi 6p": 0.52}}, "structure": {"cell": {"a": 5.448, "b": 4.026, "c": 7.009, "beta": 90.28}, "sites": [["Ni", "1a", 0, 0, 0], ["Pt", "1f", 0, 0.5, 0.5], ["Bi", "2m", 0.2556, 0, 0.3183], ["Bi", "2n", 0.24, 0.5, 0.849]], "relaxed_in": "r²SCAN+rVV10", "starting_structure": "a calculated one from the Alexandria database"}, "ground_state": {"method": "r²SCAN+rVV10", "program": "our DFT code", "energy_above_hull_meV_per_atom": 47, "magnetic_order": "none"}, "notes_on_the_results": {"notes": ["Within 1.5 eV of the Fermi level the density of states, per eV and atom and averaged over about 0.1 eV, is highest (1.09) at −1.45 eV. Within 1.5 eV of the Fermi level it is lowest (0.38) at +0.85 eV."]}, "run_times": {"this_property": ["Our DFT code, r²SCAN+rVV10 single point with density of states (6 atoms, 315 k-points, 1,920-point k-mesh for the density of states): 42 s on 16 vCPUs (Intel Xeon)."]}}